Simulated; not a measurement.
{"property": "binding of a point defect to a dislocation", "host": "SiC", "host_structure": "4H", "dislocation": "Frank partial of vacancy type", "burgers_vector": "1/4[0001], 2.52 Å long", "line": "⟨11-20⟩", "fault_plane": "(0001)", "core": "Si core", "form": "a bonding that a classical potential proposed, split or spread over 6 Å", "defect": "Ta in place of Si", "series": ["Substitutes for Si, and its vacancy, at the Frank partial of vacancy type (Si core) in 4H-SiC, by defect", "Ta in place of Si at the dislocations of 4H-SiC, by dislocation"], "definition": "The defect's energy in the perfect crystal less that at its best place found at the core, each over the same cell without it, so that a positive value means attraction. The defect is defined by the atoms added and removed, and may take any shape. The main value has the Fermi level at the middle of each method's own gap, and on each side the charge that HSE06 makes stable there, among those found. The cores' own bands keep their filling.", "cell": "A periodic cell of 720 atoms, 12.3 Å long along the line, has two straight dislocations of opposite sign, joined by a ribbon of Frank stacking fault. Each lies 16 Å from the nearest other, and the cell was strained to cancel its mean stress, except along the line. The two cores are chemically unlike. One dislocation takes the defect.", "method": "Plane-wave PAW DFT in our DFT code, at 0 K, with no vibrations or spin–orbit coupling. Every run has a cutoff of 330 eV (the middle of its fade, and below the program's default for many elements) and Gaussian smearing of 0.01 eV. r²SCAN relaxed the structures, at its own lattice. The values in HSE06 and a dielectric-dependent r²SCAN hybrid (15.1% exact exchange, which is 1/ε∞ in r²SCAN) are single points on those. Each supercell's energy follows our DFT code's search for lower electronic states, magnetic ones included. The reference is a perfect supercell of 768 atoms with the same length along the line. Forces are under 0.02 eV/Å, at the k-point (¼, ¼, ¼). Charged cells have Kumagai and Oba's correction, with r²SCAN's static permittivity (a mean of 10.0), and the two cells are aligned by the potential at the atoms farthest from the cores. A charge counts only where our own test finds its carriers bound to the defect, and not spread through the cell or along a core. A carrier that only a hybrid's own relaxation would trap is missed.", "search": "At the core the learned potential PET-MAD made 58 relaxations, from unlike sites and from random leaps. At each charge of the main search another learned potential relaxed 38 starts. DFT relaxed 13 structures: the lowest of those and some sites picked for their strain or bonding, and at other charges its own lowest and some with a bond opened. The perfect crystal was searched likewise, with 6 in DFT.", "known_errors": "This kind of calculation missed its small check against measurements. In Si, r²SCAN binds neutral O 44% and neutral B 90% more strongly than measured, and neutral Au 53% more weakly, though measurements average over sites. A weaker check of sites, mostly against images of nitride alloys, passed with 9 of 10: in eight cases in GaN, AlN and diamond (four from one experiment) r²SCAN puts the solute on the observed side of the core, as its size alone would, and in GaN it picks the dislocation that gathers more Al, but not the one that gathers more Mg. Binding energies in other hosts, and the charge levels, are unchecked. In 15 repeats, a cell with 1.8 times the atoms changed r²SCAN's binding by 0.025 eV (3%) on average, and by up to 0.08 eV (20%) for a charged dopant in GaAs. In 5, a longer line changed it by 0.016 eV (1%) on average. In 29 random cases, two searches from different seeds, one twice as wide and neither with exchanges of atoms, gave main values within 0.05 eV in 25. For a vacancy and an interstitial in SiC they differed by 0.6 and 0.7 eV (19 and 66%). In 6 cases the energy at some charge differed by over 0.1 eV, so the other charges and the levels are less sure. On 67 bindings in 14 semiconductors, r²SCAN in VASP differed by 0.024 eV (2%) on average, and at most by 0.18 eV (43%), for Cu in InP. That leaves out five in which VASP ended in another spin state, and those in which it gave no value. In 58 tests of r²SCAN, PBEsol and RPBE on small cells, these settings gave forces within 0.5% of those at 600 eV with the default cores.", "charge": {"at_the_core": 1, "in_the_perfect_crystal": 1}, "binding_energy_eV": {"r²SCAN": 1.26, "HSE06": 1.25, "dielectric-dependent r²SCAN hybrid": 1.28}, "agreement": "All find attraction. They span 0.03 eV, or 2% of their mean size.", "by_charge": {"+1": {"r²SCAN at the core": "4 C at 2.05–2.10 Å, 0.0 μB", "r²SCAN in the perfect crystal": "4 C at 2.02–2.03 Å, 0.0 μB", "binding_eV": {"r²SCAN": 1.26, "HSE06": 1.25}}, "0": {"r²SCAN at the core": "4 C at 2.05–2.11 Å, 1.0 μB", "r²SCAN in the perfect crystal": "4 C at 2.03–2.11 Å, 1.0 μB", "binding_eV": {"r²SCAN": 1.95, "HSE06": 1.8}}, "−1": {"r²SCAN at the core": "3 C at 2.05–2.06 Å, 0.0 μB", "r²SCAN in the perfect crystal": "4 C at 2.07–2.19 Å, 2.0 μB, and metastable, as freeing carriers to a band gains 0.10 eV"}}, "charge_levels": {"about": "Transitions between the charges that count, in eV above the perfect crystal's valence edge, so with no shallow, hydrogen-like ones. HSE06 has only the charges that r²SCAN makes stable in or near its gap, at the core or in the crystal. The core's are given only within the window in which the clean core stays neutral, as judged by the clean array's bands and by opening a bond to trap two carriers.", "r²SCAN": {"crystal's_gap": 2.61, "in_the_perfect_crystal": {"+1/0": 2.18}, "window": [0.57, 1.74], "at_the_core": {"+1/0": 1.48, "0/−1": 1.66}, "binding_eV_with_the_Fermi_level_at_the_window's_ends": [1.26, 1.6]}, "HSE06": {"crystal's_gap": 3.14, "in_the_perfect_crystal": {"+1/0": 2.51, "0/−1": 3.13}, "window": [0.59, 2.27], "at_the_core": {"+1/0": 1.96, "0/−1": 2.03}, "binding_eV_with_the_Fermi_level_at_the_window's_ends": [1.25, 1.8]}}, "by_place": {"about": "r²SCAN's binding at each unlike place that it relaxed, with the charge 0 there and in the perfect crystal. It leaves out 4 where the defect didn't hold that charge or the other dislocation changed, which may be lower. The crystal has hexagonal and cubic sites, and the reference is the lower, so a place of the other sort includes their difference.", "columns": ["x from the core's middle (Å)", "y", "the clean site's volume (% over the crystal's)", "nearest atoms", "binding (eV)"], "rows": [[1.9, 0.9, 13.7, "4 C at 2.05–2.11 Å", 1.95], [-0.8, 1.4, 11.2, "3 C at 2.02–2.05 Å", 1.88], [-1.3, -0.6, 12.9, "3 C at 2.03–2.05 Å", 1.54]]}, "structures_in_r²SCAN": {"about": "Of the main states. Atoms are given in Å from the guest, with z along the line, and at the core y normal to (0001). The crystal's nearest neighbours are 1.89 Å apart. A Löwdin charge depends on its basis, and suits only a comparison of the two places.", "clean_core": {"period_ang": 3.08, "in_6.16_ang_of_line": {"rings_of_3_4_5_or_7_atoms": {"5": 6, "7": 10}, "atoms_without_their_four_usual_neighbours": {"Si bonded to 3 C and 1 Si": 8}}, "shortest_and_longest_bonds_ang": {"Si–C": [1.82, 2.07], "Si–Si": [2.26, 2.51]}, "least_and_greatest_bond_angle_deg": [85, 136]}, "at_the_core": {"ang_from_the_core's_middle": 2.0, "side": "away from the extra half-plane (stretched)", "clean_site's_Voronoi_volume_percent_over_the_crystal's": 13.7, "clean_site's_neighbours": {"C": 4}, "electron's_potential_energy_at_the_clean_site_over_the_far_atoms'_eV": -0.33, "nearest_atoms": "4 C at 2.05–2.10 Å", "ang_off_its_site": 0.06, "host_atoms_that_moved_over_0.3_bonds": 0, "Lowdin_charge_e": 1.27, "moment_added_to_the_cell_muB": 0.0, "charge_correction_eV": 0.09, "atoms": ["Ta 0.00 0.00 0.00", "C 0.95 -0.87 -1.59", "C -2.06 -0.08 -0.22", "C 0.99 -0.89 1.60", "C 0.23 2.09 0.05", "Si 0.06 -0.01 3.08", "Si -2.71 0.76 1.36", "Si 0.03 0.00 -3.14", "Si 2.87 -0.18 -1.51", "Si -0.61 2.83 -1.50", "Si 2.08 2.51 0.07", "Si 2.87 -0.19 1.58", "Si -0.60 2.83 1.62", "Si -2.71 0.75 -1.83"]}, "in_the_perfect_crystal": {"nearest_atoms": "4 C at 2.02–2.03 Å", "ang_off_its_site": 0.06, "host_atoms_that_moved_over_0.3_bonds": 0, "Lowdin_charge_e": 1.27, "moment_added_to_the_cell_muB": 0.0, "charge_correction_eV": 0.09, "atoms": ["Ta 0.00 0.00 0.00", "C 0.97 -0.61 -1.66", "C 0.97 -0.61 1.66", "C -1.92 -0.61 0.00", "C 0.00 2.03 0.00", "C 0.00 -3.05 0.00", "Si 0.91 -2.50 -1.57", "Si 0.91 -2.50 1.57", "Si -1.82 -2.50 0.00", "Si 0.00 0.07 3.13", "Si 0.00 0.07 -3.13", "Si -2.71 0.07 1.57", "Si -2.71 0.07 -1.57", "Si 2.72 0.07 1.56", "Si 2.72 0.07 -1.56", "Si -0.90 2.60 1.56", "Si -0.90 2.60 -1.57", "Si 1.81 2.60 0.00"]}}, "run_times": ["r²SCAN relaxation of the host alone in the dipole's cell, with a search for lower electronic states, in our DFT code (720 atoms): 504 s on 16 vCPUs (AMD EPYC).", "a search of a defect's sites and shapes, with the learned potential PET-MAD, 2 runs (720 to 768 atoms): 284 to 876 s each on 16 vCPUs (AMD EPYC).", "r²SCAN relaxation of the defect in the dipole's cell, with a search for lower electronic states, in our DFT code, 13 runs (720 atoms): 38 to 62 s each on one H100.", "relaxations with a learned potential, and not DFT, 6 runs (720 to 768 atoms): 5 to 13 s each on one shared H100.", "HSE06 single point of the defect in the dipole's cell, with a search for lower electronic states, in our DFT code, 3 runs (720 atoms): 46 to 54 s each on one H100.", "HSE06 single point of the host alone in the dipole's cell, with a search for lower electronic states, in our DFT code (720 atoms): 39 s on one H200.", "r²SCAN relaxation of carriers that the clean core traps, in the dipole's cell, with a search for lower electronic states, in our DFT code, 2 runs (720 atoms): 547 to 781 s each on 16 vCPUs (AMD EPYC).", "HSE06 single point of carriers that the clean core traps, in the dipole's cell, with a search for lower electronic states, in our DFT code (720 atoms): 39 s on one H200.", "dielectric-dependent r²SCAN hybrid single point of the defect in the dipole's cell, with a search for lower electronic states, in our DFT code (720 atoms): 62 s on one H100.", "dielectric-dependent r²SCAN hybrid single point of the host alone in the dipole's cell, with a search for lower electronic states, in our DFT code (720 atoms): 57 s on one H200.", "r²SCAN relaxation of the host alone in the perfect supercell, with a search for lower electronic states, in our DFT code (768 atoms): 617 s on 16 vCPUs (AMD EPYC).", "r²SCAN relaxation of the defect in the perfect supercell, with a search for lower electronic states, in our DFT code, 6 runs (768 atoms): 32 to 176 s each on one H100.", "HSE06 single point of the defect in the perfect supercell, with a search for lower electronic states, in our DFT code, 3 runs (768 atoms): 51 to 113 s each on one H100.", "HSE06 single point of the host alone in the perfect supercell, with a search for lower electronic states, in our DFT code (768 atoms): 44 s on one H200.", "dielectric-dependent r²SCAN hybrid single point of the defect in the perfect supercell, with a search for lower electronic states, in our DFT code (768 atoms): 71 s on one H100.", "dielectric-dependent r²SCAN hybrid single point of the host alone in the perfect supercell, with a search for lower electronic states, in our DFT code (768 atoms): 69 s on one H200."]}